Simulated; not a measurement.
{"formula": "TiCr2", "space_group": "P6_3/mmc", "property": "relaxed structure and ground state", "method": {"name": "r²SCAN0", "program": "dft", "in_general": "The crystal is relaxed with density functional theory in a plane-wave PAW code, using r²SCAN0, a hybrid of r²SCAN with a quarter of exact exchange, with spin. DFT starts from a learned potential's guess (PET-MAD or PET-OMat) where that lies near the starting structure, and from the starting structure too where the guess goes far. A few collinear magnetic orders are tried wherever a moment survives, and the relaxation keeps the starting symmetry unless such an order lowers it. All this is at 0 K, for perfectly ordered crystals, without zero-point energy, spin–orbit coupling, a Hubbard U or long-range dispersion forces. Here r²SCAN relaxes each crystal first and searches its magnetic orders. r²SCAN0 then relaxes it again on a coarser k-mesh, and its energy is corrected to the usual mesh by the change that r²SCAN shows between the two. In HSE06, where we tested it, that leaves an error of about 2 meV per atom in an insulator, and up to 20 in a metal. Where both functionals give a crystal no moments and a gap of over 0.15 eV, and r²SCAN shows that the coarser mesh displaces its structure, that is corrected in the same way.", "caveats": ["In a magnetic alloy or element, r²SCAN0 has several states of the d orbitals, and one of lower symmetry may lie below this one. In our tests in HSE06 one did in four of eight such metals, by 0.04 to 0.21 eV per atom."]}, "notes": ["In a magnetic alloy or element, r²SCAN0 has several states of the d orbitals, and one of lower symmetry may lie below this one. In our tests in HSE06 one did in four of eight such metals, by 0.04 to 0.21 eV per atom.", "r²SCAN0 began from r²SCAN's result, and ran on a coarser k-mesh. Its energy is corrected to the usual mesh by the change that r²SCAN shows between the two, which in a metal leaves it uncertain by 5 to 20 meV per atom."], "structure": {"cell": {"a": 5.529, "c": 7.724}, "sites": [["Ti", "4f", "1/3", "2/3", 0.077], ["Cr", "2a", 0, 0, 0], ["Cr", "6h", 0.8301, 0.6602, 0.25]], "relaxed_in": "r²SCAN0", "starting_structure": "a measured one from the Crystallography Open Database", "before_relaxation": {"space_group": "P6_3/mmc", "cell": {"a": 4.932, "c": 8.005}, "sites": [["Ti", "4f", "1/3", "2/3", 0.0625], ["Cr", "2a", 0, 0, 0], ["Cr", "6h", 0.833, 0.666, 0.25]]}}, "values": {"volume_Å3_per_atom": 17.04, "density_g_per_cm3": 4.93, "formation_energy_eV_per_atom": 0.253, "band_gap_eV": 0.0, "magnetic_order": "ferrimagnetic", "net_spin_moment_μB_per_formula_unit": 2.3, "largest_atomic_spin_moment_μB": 3.57}, "measured": ["Measured at an unlisted temperature: a = 4.932 Å and c = 8.005 Å (Dopovidi Akademii Nauk Ukrains'koi RSR, Seriya A: Fiziko-Tekhnichni ta Matematichni Nauki, page 837, 1970; COD 1525361). The relaxed volume is 21.3% larger. In the measured cell, the relaxed fractional coordinates put every atom within 0.12 Å of its measured place. One Cr atom's nearest neighbours in the measured crystal include Cr at 2.47 Å, and in the relaxed one those two lie 2.82 Å apart."], "notes_on_the_results": {"notes": ["Relaxed TiCr₂: space group P6_3/mmc, 12 atoms in the primitive cell, 17.04 Å³ per atom, 4.93 g/cm³", "Neighbours: Ti has 4 Ti (1 at 2.67 and 3 at 3.41 Å) and 12 Cr (3 at 2.97, 6 at 3.07 and 3 at 3.25 Å). Cr1 has 6 Cr at 2.53 Å and 6 Ti at 3.25 Å [icosahedron]. Cr2 has 6 Cr (2 at 2.53, 2 at 2.71 and 2 at 2.82 Å) and 6 Ti (2 at 2.97 and 4 at 3.07 Å) [icosahedron].", "Formation energy: 0.253 eV per atom, from ω-Ti (space group P6/mmm, ferrimagnetic in the lowest state that our search found in r²SCAN0, unlike the real metal; r²SCAN0 puts this form 99 meV per atom lower than hcp Ti) and antiferromagnetic bcc Cr (space group Im-3m).", "Magnetism: ferrimagnetic, with a net moment of 2.30 μB per formula unit (μ₀M = 0.525 T). Spins are opposed in all of the Cr1–Cr2 pairs at 2.53 Å and in none of the Ti–Ti pairs at 2.67 Å. The moments within atomic spheres, whose radii are about 0.4 of each atom's shortest bond and so grow with it, are Ti −1.34, Cr1 −3.47, Cr2 3.57 μB. r²SCAN gives smaller moments or none. These came from a start with parallel high spins in r²SCAN0, which ended 256 meV per atom below its run from r²SCAN's state, before any atom moved. Opposed spins of that size weren't tried, so they may lie lower.", "r²SCAN had relaxed the crystal to 13.25 Å³ per atom.", "Band gap (r²SCAN0): none, so it is a metal."]}, "run_times": {"this_calculation": ["r²SCAN single point, 12 runs (12 atoms): from 9 s (320 k-points, light settings) to 38 s (320 k-points, spin-polarised, light settings) on 4 vCPUs, summing to 4.0 min.", "r²SCAN single point, 15 runs (spin-polarised): from 12 s (12 atoms, 320 k-points, light settings) to 91 s (24 atoms, 160 k-points, light settings) on 16 vCPUs, summing to 7.8 min.", "r²SCAN relaxation, 7 runs (12 atoms): from 8 s (320 k-points, 5 steps) to 97 s (320 k-points, spin-polarised, 7 steps) on 16 vCPUs (AMD EPYC), summing to 4.2 min.", "r²SCAN single point, 3 runs (12 atoms, spin-polarised, light settings): from 3.8 min to 6.4 min (both of those: 245 k-points) on 4 vCPUs (AMD EPYC), summing to 14 min.", "r²SCAN single point (24 atoms, 120 k-points, spin-polarised, light settings): 3.0 min on 16 vCPUs (AMD EPYC).", "r²SCAN0 single point, 3 runs (12 atoms, 100 k-points): from 3.0 min to 29 min (spin-polarised) on 16 vCPUs (Intel Xeon), summing to 47 min.", "r²SCAN0 relaxation, 3 runs (12 atoms, spin-polarised): from 11 min (100 k-points, 4 steps) to 42 min (75 k-points, 8 steps) on 16 vCPUs, summing to 79 min.", "Together these used 39 vCPU-hours."]}}